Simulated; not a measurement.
{"formula": "C14H6Br2S4", "space_group": "P2_1/c", "property": "relaxed structure and formation energy", "method": {"name": "r²SCAN+rVV10", "program": "dft", "known_error": "On molecular and organic crystals with hydrogen in our tests, none with a Hubbard U, it put 14 formation energies 0.1 eV per atom below their measured enthalpies, and made volumes 5% too small, on average. Its competing phases and elements may have used any of our builds. Put on one zero, their energies agreed within 0.13 meV per atom in nine of ten, but about one magnetic run in fifty ended in another state."}, "notes": ["The hull is built from a list of measured and predicted phases of these elements, in the same method. Most of those were relaxed by a learned potential and then loosely by DFT, which in a few left the potential's cell as it was.", "The formation energy leaves out zero-point energy, which matters with so much hydrogen.", "The cohesive energy is relative to free atoms, and not to free molecules.", "An organic compound can lie far above the hull and still keep, since its bonds change only over high barriers.", "The groups are judged by their atoms' distances, and leave out bonds to metals.", "A label such as C1 counts that element's sites, in the structure's order.", "The formation energy is relative to graphite, H₂ molecules, orthorhombic S₈ and solid Br₂.", "Our list of phases has no other structure of this formula, so none was compared."], "caution": "Some of these results are doubtful; see the notes after them.", "values": {"formation_energy_eV_per_atom": 0.139, "energy_above_hull_meV_per_atom": 237, "cohesive_energy_eV_per_atom": 5.14, "band_gap_eV": 1.84, "gap_is_direct": false, "least_direct_gap_eV": 2.01, "density_g_per_cm3": 2.2, "volume_Å3_per_atom": 13.39, "magnetic_order": "none", "covalent_groups_of_non_metals_per_formula_unit": {"C14H6Br2S4": 1}, "dimensions_of_bonding": 0, "is_polar": false, "nearest_neighbours_Å": {"C–H": 1.08, "C–C": 1.37, "C–S": 1.71, "C–Br": 1.88}, "neighbours": {"C1 and C2": "1 H at 1.08 Å and 2 C at 1.37 to 1.41 Å (C–C–C 113°)", "C3": "1 H at 1.08 Å, 1 C at 1.37 Å and 1 S at 1.71 Å (C–C–S 112°)", "C4, C5 and C6": "2 C at 1.38 to 1.43 Å (113 to 132° apart) and 1 S at 1.72 to 1.76 Å", "C7": "2 C at 1.38 and 1.41 Å (113° apart) and 1 Br at 1.88 Å", "H1, H2 and H3": "1 C at 1.08 Å", "S1 and S2": "2 C at 1.71 to 1.76 Å (92° apart)", "Br": "1 C at 1.88 Å"}, "lowest_mixture_of_other_formulas": [{"formula": "C", "share_of_atoms": 0.538}, {"formula": "H3SBr", "space_group": "R3m", "share_of_atoms": 0.385, "formation_energy_eV_per_atom": -0.253, "structure_is_from": "OQMD"}, {"formula": "S", "share_of_atoms": 0.077}], "energy_above_that_mixture_meV_per_atom": 237}, "structure": {"cell": {"a": 3.868, "b": 11.759, "c": 15.354, "beta": 94.33}, "sites": [["C", "4e", 0.0082, 0.0184, 0.3773], ["C", "4e", 0.0413, 0.0206, 0.7095], ["C", "4e", 0.1347, 0.6237, 0.1117], ["C", "4e", 0.2229, 0.5554, 0.2647], ["C", "4e", 0.33, 0.5379, 0.3552], ["C", "4e", 0.441, 0.0556, 0.0007], ["C", "4e", 0.4956, 0.6081, 0.4175], ["H", "4e", 0.0547, 0.6015, 0.7684], ["H", "4e", 0.1322, 0.6745, 0.0531], ["H", "4e", 0.1514, 0.5279, 0.9293], ["S", "4e", 0.2534, 0.0962, 0.9006], ["S", "4e", 0.327, 0.6759, 0.207], ["Br", "4e", 0.3676, 0.241, 0.6005]], "relaxed_in": "r²SCAN+rVV10", "before_relaxation": {"source": "a measured one from the Crystallography Open Database", "space_group": "P2_1/c", "cell": {"a": 3.901, "b": 11.814, "c": 15.453, "beta": 94.64}, "sites": [["C", "4e", 0.008, 0.0205, 0.378], ["C", "4e", 0.03, 0.0213, 0.7108], ["C", "4e", 0.124, 0.6202, 0.1133], ["C", "4e", 0.223, 0.5561, 0.2665], ["C", "4e", 0.329, 0.5373, 0.3581], ["C", "4e", 0.444, 0.0543, 0], ["C", "4e", 0.49, 0.6105, 0.4179], ["H", "4e", 0.0615, 0.591, 0.7707], ["H", "4e", 0.1121, 0.6593, 0.0595], ["H", "4e", 0.1179, 0.5211, 0.9249], ["S", "4e", 0.2566, 0.0953, 0.9004], ["S", "4e", 0.3257, 0.6764, 0.2083], ["Br", "4e", 0.371, 0.2408, 0.5992]]}}, "measured": ["Measured at 113 K: a = 3.901 Å, b = 11.814 Å, c = 15.453 Å and β = 94.64° (Liu et al., New Journal of Chemistry, 2013; COD 7053214). The relaxed volume is 1.9% smaller. In the measured cell, the relaxed fractional coordinates put every atom but H within 0.07 Å of its measured place, and every H within 0.23 Å. A measured place of H is often rough, above all where it was found with X-rays, which hardly see H and put it too near the atom that it is bonded to."], "notes_on_the_results": {"notes": ["DFT reaches this structure both by itself and after a learned potential has taken the relaxation's first steps. No distortion of lower symmetry was looked for, except any that an order of spins or orbitals brings, so the crystal may be unstable against one.", "The strongest bonds, judged by their lengths, form separate C₁₄H₆S₄Br₂ groups, and the shortest contact between those is H–H at 2.57 Å. Between atoms other than H it is C–Br at 3.38 Å.", "No moments survive from a start with parallel spins.", "The band gap is indirect, from Γ to the zone-boundary point k = (0.5, 0, 0). The least direct gap lies at a point near k = (0, 0.39, 0). Here k is in the reciprocal axes of the conventional cell.", "In our tests on crystals of molecules, so narrow a gap in r²SCAN+rVV10 was typically 25 to 40% narrower than HSE06's, which may itself be too narrow."]}, "run_times": {"relaxation_and_ground_state": ["The learned potential PET-MAD, first guess at the structure, which DFT may not use (52 atoms): 36 s on 4 vCPUs (Intel Xeon).", "r²SCAN+rVV10 single point, 2 runs (52 atoms, 12 k-points, spin-polarised): 17 to 24 s each on 16 vCPUs (Intel Xeon).", "r²SCAN+rVV10 relaxation, 5 runs (52 atoms): from 13 s (20 k-points, 2 steps) to 36 s (12 k-points, 15 steps) on 16 vCPUs (AMD EPYC), summing to 1.7 min.", "r²SCAN+rVV10 single point with band energies, 3 runs (52 atoms, 20 k-points): from 10 s (bands at 20 k-points) to 71 s (bands at 68 k-points) on 16 vCPUs, summing to 92 s.", "Together these used 65 vCPU-minutes."]}}